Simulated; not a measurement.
{"formula": "CaMg2ZnF8", "space_group": "Cmmm", "property": "relaxed structure and formation energy", "method": {"name": "r²SCAN", "program": "dft", "known_error": "On oxides and halides in our tests, it missed measured formation enthalpies by 0.07 eV per atom and volumes by 1% on average. Its competing phases and elements may have used any of our builds. Put on one zero, their energies agreed within 0.13 meV per atom in nine of ten, but about one magnetic run in fifty ended in another state."}, "notes": ["A learned potential took the relaxation's first steps, and DFT finished it. No distortion of lower symmetry was looked for, except any that an order of spins or orbitals brings, so the crystal may be unstable against one.", "The hull is built from a list of measured and predicted phases of these elements, in the same method. Most of those were relaxed by a learned potential and then loosely by DFT, which in a few left the potential's cell as it was.", "A label such as F1 counts that element's sites, in the structure's order.", "The formation energy is relative to fcc Ca, hcp Mg, hcp Zn and F₂ molecules.", "Our list of phases has no other structure of this formula, so none was compared.", "The gap of a halide in r²SCAN is typically 25 to 35% too narrow, by our tests."], "values": {"formation_energy_eV_per_atom": -3.58, "energy_above_hull_meV_per_atom": 46, "cohesive_energy_eV_per_atom": 4.75, "band_gap_eV": 6.48, "gap_is_direct": false, "least_direct_gap_eV": 6.6, "density_g_per_cm3": 3.47, "volume_Å3_per_atom": 12.2, "magnetic_order": "none", "dimensions_of_bonding": 3, "is_polar": false, "nearest_neighbours_Å": {"Mg–F": 1.97, "Zn–F": 2.02, "Ca–F": 2.21}, "neighbours": {"Ca": "6 F (2 at 2.21 and 4 at 2.22 Å) [CaF₆ octahedron, angles 78 to 102°]", "Mg": "6 F (2 at 1.97, 2 at 2.03 and 2 at 2.04 Å) [MgF₆ octahedron, angles 73 to 103°]", "Zn": "6 F (4 at 2.02 and 2 at 2.09 Å) [ZnF₆ octahedron]", "F1": "2 Mg at 2.04 Å and 1 Ca at 2.21 Å", "F2": "2 Mg at 2.03 Å and 1 Zn at 2.09 Å", "F3": "1 Mg at 1.97 Å, 1 Zn at 2.02 Å and 1 Ca at 2.22 Å"}, "shortest_distances_of_other_pairs_Å": {"Mg–Mg": 3.07, "Ca–Zn": 3.18, "Mg–Zn": 3.7, "Ca–Mg": 3.75}, "lowest_mixture_of_other_formulas": [{"formula": "MgF2", "space_group": "P4_2/mnm", "share_of_atoms": 0.5, "formation_energy_eV_per_atom": -3.835, "structure_is_from": "the Materials Project"}, {"formula": "CaF2", "space_group": "Fm-3m", "share_of_atoms": 0.25, "formation_energy_eV_per_atom": -4.245, "structure_is_from": "the Materials Project"}, {"formula": "ZnF2", "space_group": "P4_2/mnm", "share_of_atoms": 0.25, "formation_energy_eV_per_atom": -2.591, "structure_is_from": "the Materials Project"}], "energy_above_that_mixture_meV_per_atom": 46}, "structure": {"cell": {"a": 6.734, "b": 6.839, "c": 6.356}, "sites": [["Ca", "2a", 0, 0, 0], ["Mg", "4l", 0, 0.5, 0.2587], ["Zn", "2d", 0, 0, 0.5], ["F", "4i", 0, 0.3228, 0], ["F", "4j", 0, 0.3052, 0.5], ["F", "8o", 0.2081, 0, 0.2709]], "relaxed_in": "r²SCAN", "before_relaxation": {"source": "a calculated one from the Alexandria database", "space_group": "Cmmm", "cell": {"a": 6.84, "b": 6.937, "c": 6.453}, "sites": [["Ca", "2a", 0, 0, 0], ["Mg", "4l", 0, 0.5, 0.2577], ["Zn", "2d", 0, 0, 0.5], ["F", "4i", 0, 0.3225, 0], ["F", "4j", 0, 0.3063, 0.5], ["F", "8o", 0.2081, 0, 0.2688]]}}, "notes_on_the_results": {"notes": ["Through its 6 F, Ca shares edges with 2 Zn, and corners with 8 Mg. Through its 6 F, Mg shares edges with 2 Mg, and corners with 4 Ca and 4 Zn. Through its 6 F, Zn shares edges with 2 Ca, and corners with 8 Mg.", "No moments survive from a start with parallel spins.", "The band gap is indirect, from a point near k = (0, 0.5, 0.5) to Γ. The least direct gap lies at Γ. Here k is in the reciprocal axes of the conventional cell."]}, "run_times": {"relaxation_and_ground_state": ["The learned potential PET-MAD, first guess at the structure, which DFT may not use (12 atoms): 8 s on 4 vCPUs (Intel Xeon).", "r²SCAN single point, 2 runs (12 atoms): 11 s (256 k-points) and 13 s (72 k-points, spin-polarised) on 4 vCPUs (AMD EPYC).", "r²SCAN relaxation (12 atoms, 72 k-points, 4 steps): 13 s on 4 vCPUs (AMD EPYC).", "r²SCAN single point with band energies, 2 runs (12 atoms, 72 k-points): 8 s (bands at 27 k-points) and 16 s (bands at 91 k-points) on 4 vCPUs (AMD EPYC).", "Together these used 4.6 vCPU-minutes."]}}